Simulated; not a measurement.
{"step": "MoBr4* → MoBr3* + Br*", "covered_by": "I*, 6 in the cell, or 5.3 a nm²", "face": "Mo(110)", "about": "Part of a network of reactions for the thermal atomic layer deposition of Mo on itself. The slab was cut from the crystal at rev-vdW-DF2's lattice (a = 3.149 Å), and is 6.7 Å thick, with its lowest 50% of atoms held. In rev-vdW-DF2's tests of this slab with Cl, CO and an adatom, a finer k-mesh than the energies' moved an energy of adsorption by up to 0.03 eV (1.5%), a wider cell (where the site was the same) by 0.02 eV (0.8%), and more held layers by 0.02 eV (0.9%), where the percentages are of those energies' mean size. ", "method": "Plane-wave PAW DFT in our DFT code. rev-vdW-DF2 made the structures and vibrations, from starts that learned potentials proposed, and r²SCAN+rVV10, optB88-vdW and RPBE are single points on those structures. optB88-vdW is close kin to rev-vdW-DF2, so their agreement shows little. RPBE has no dispersion, so it binds large fragments too weakly, to the slab and to each other. A star marks what is adsorbed. Energies are electronic, with no zero-point energy unless they say so. PET-MAD ran with D3 dispersion. The slab is Mo64, with its lowest 32 atoms held, in a cell of 1.12 nm² by 25 Å, with a dipole correction. Its k-mesh is 2×2 shifted for structures and 3×3 for energies, which are extrapolated from a Gaussian smearing of 0.2 eV. Each energy had a search for lower electronic states. rev-vdW-DF2's also tested for a magnet, and the other methods have spin only where it found one. In a bond or a structure the slab's atoms are marked (s) and the layer's (l), and z is from the slab's highest atom under the layer alone. Atoms count as bonded within 1.22 times the sum of their covalent radii plus 0.1 Å, and hollows of different stacking aren't told apart. Wavenumbers are with the slab held still, so by the reduced mass the stretch of a bond to one of its atoms is too low, by up to about half where that atom is much the lighter. The layer is held still too, so the stretch of a heavy atom's bond to one of its light atoms can be several times too low. The layer's copies are spectators, and whatever the equation names is added to them. Every structure has that same count, which stay whole on the slab but are arranged anew, and its energy is taken against the layer alone, as its own search arranged it, which needn't be the lowest way. What is added can squeeze the spectators into the rest of a small cell, which can cost more than on a wide face at this coverage. Only a metal atom that is added, bare or in a complex, may bond to spectators, and not if one of its ligands is their like. Any other bond to one counts as another species, and so as another step. Whether such a layer would form, or last at a process's temperature, isn't tested here. Each reactant and product is at its lowest found, in a cell of its own with the whole layer. But MoBr4* was sought by landing the free molecule, so a lower form may lie behind a barrier. A path may pass through such a form, and the values still count from the given one.", "the_layer_alone_in_rev-vdW-DF2": {"copies_by_their_bonds": {"I to 3 Mo": 6}}, "search": "The learned potential PET-MAD began 18 scans and 40 guesses with the bonds half made, tried tops in 112 further arrangements of the spectators, and refined the lowest. DFT tried 3 of its lowest paths, and a lower one may exist. Moves between sites, of the spectators too, are taken to be faster than the step.", "known_errors": ["Against 15 barriers of small molecules on Ru, Rh, Ir and NiAl, derived from measurements (three are those of functionals that match molecular beams, one of them RPBE), the mean absolute error was 0.41 eV (46% of the mean size) in rev-vdW-DF2, 0.50 (55%) in r²SCAN+rVV10, 0.35 (39%) in optB88-vdW and 0.16 (18%) in RPBE. On average rev-vdW-DF2 put the 7 from the gas 0.56 eV (77%) too low, the 5 splittings on the surface 0.29 eV (31%) too low and the 3 recombinations 0.28 eV (22%) too high. In rev-vdW-DF2, 29 differences between them of over 0.2 eV (0.87 on average) were 58% off, and 86% had the right sign. So rev-vdW-DF2 missed our pass mark (0.2 eV and 25%, with differences under 50% off and 85% right in sign). RPBE met it. Trends between faces are barely tested. No measured case had a halogen, a precursor or a large ligand, or was on Mo or a silicide.", "In all 26 whole reactions that were checked against tabulated enthalpies (of metal halides, carbonyls and RuO₄), all four methods put the way from the gaseous precursor to the film too far uphill, by a mean 1.6 to 1.9 eV a molecule (47% to 57% of the mean size). Their spread doesn't show this error, and how it's shared among the steps is unknown.", "That check is of clean faces. Among spectators only two values were checked, water's binding among O on Ru and CO's barrier to burning among O on Rh (with 0.44 of a layer, against the measured 0.5), and the mean absolute error was 0.18 eV (20% of the mean size) in rev-vdW-DF2, 0.33 (37%) in r²SCAN+rVV10, 0.18 (21%) in optB88-vdW and 0.27 (30%) in RPBE. These are too few for a pass.", "A lower arrangement may exist. A fragment that is no step's reactant has seldom had such a start.", "Of 161 random states and tops on covered faces, a search twice as long from another seed found one lower by over 0.1 eV for 29 (18%), by 1.12 eV at most, and only a higher one for 25. It found one for 1 of the 2 that had none.", "In 14 random cases with no spin in the narrower cells, VASP's r²SCAN+rVV10 gave the saddles' heights over their two ends within 0.008 eV of this program's on average (1.0% of their mean size), and 0.04 eV at worst."], "outcome": "The top is a saddle that was converged on DFT's forces, with a negative curvature along its mode. DFT relaxations from its two sides gave the structures before and after it. Those could stop at 0.05 eV/Å, so either may be a shelf and no true minimum.", "top_above_the_reactants_eV": {"covered": {"rev-vdW-DF2": 1.25, "r²SCAN+rVV10": 1.52, "optB88-vdW": 1.19, "RPBE": 1.17, "range": "0.35 eV, 27% of their mean size (0.33 eV without RPBE)"}}, "top_above_the_free_molecule_eV": {"covered": {"rev-vdW-DF2": -1.95, "r²SCAN+rVV10": -1.75, "optB88-vdW": -1.78, "RPBE": 0.74, "range": "2.69 eV, 173% of their mean size (0.20 eV without RPBE)", "signs": "differ, but only by RPBE's"}}, "top_above_the_products_eV": {"covered": {"rev-vdW-DF2": 2.0, "r²SCAN+rVV10": 2.17, "optB88-vdW": 1.94, "RPBE": 1.9, "range": "0.27 eV, 13% of their mean size (0.23 eV without RPBE)"}}, "reaction_energy_eV": {"covered": {"rev-vdW-DF2": -0.75, "r²SCAN+rVV10": -0.65, "optB88-vdW": -0.74, "RPBE": -0.73, "range": "0.10 eV, 14% of their mean size (0.10 eV without RPBE)", "signs": "agree"}}, "entrance": "PET-MAD pressed the molecule through the layer onto the slab and lifted it off in several ways, and DFT relaxed only the highest point of the lowest one or two, with the height of its centre held and springs that keep its bonds from stretching far, which can raise it. A point whose layer then moved by over 0.8 Å is passed over, so the easiest way in may be lower. It lay 2.9 Å from the slab, and at -0.65 eV against the free molecule in rev-vdW-DF2. So no clear barrier over the gas was seen, but the potential may hide one further in.", "rates": {"about": "By transition-state theory, at kT/h over the highest in free energy of the top and the two sides, with no tunnelling, diffusion or count of equivalent paths. Where two fragments meet, a constant is per site, and is to be multiplied by both coverages. The adsorbate's atoms vibrate harmonically on a rigid slab, with imaginary modes and those under 50 cm⁻¹ raised to that, which understates the entropy of what is loosely bound. They leave out the layer's own vibrations and the entropy of its arrangements.", "°C": [200, 300, 400], "forward": {"rev-vdW-DF2_zero_point_change_to_the_top_eV": -0.01, "rev-vdW-DF2_prefactor_over_the_top_at_300_°C_per_s": "2.9e+12", "log10_rate_constant_per_s": {"rev-vdW-DF2": [-0.8, 1.5, 3.2], "r²SCAN+rVV10": [-3.7, -0.8, 1.2], "optB88-vdW": [-0.2, 2.0, 3.6], "RPBE": [0.1, 2.3, 3.8], "range": [3.8, 3.1, 2.6], "range_without_RPBE": [3.5, 2.8, 2.4]}}, "backward": {"rev-vdW-DF2_zero_point_change_to_the_top_eV": 0.0, "rev-vdW-DF2_prefactor_over_the_top_at_300_°C_per_s": "1.8e+12", "log10_rate_constant_per_s": {"rev-vdW-DF2": [-9.0, -5.3, -2.7], "r²SCAN+rVV10": [-10.9, -6.8, -4.0], "optB88-vdW": [-8.4, -4.8, -2.2], "RPBE": [-8.0, -4.5, -2.0], "range": [2.9, 2.3, 2.0], "range_without_RPBE": [2.5, 2.0, 1.8]}}, "from_the_gas": {"about": "Of an ideal gas that is trapped at every collision, and then either leaves or takes this step, on 15 sites a nm². It assumes a free way to where the path begins, which may be a ready hole in the layer, so the real chance may be orders of magnitude lower.", "collisions_per_site_and_s_at_10_Pa": [4000.0, 3600.0, 3300.0], "log10_chance_per_collision_if_the_way_in_is_free": {"rev-vdW-DF2": [0.0, 0.0, 0.0], "r²SCAN+rVV10": [0.0, 0.0, 0.0], "optB88-vdW": [0.0, 0.0, 0.0], "RPBE": [-15.3, -13.7, -12.6], "range": [15.3, 13.7, 12.6], "range_without_RPBE": [0.0, 0.0, 0.0]}}}, "in_rev-vdW-DF2": {"apart": {"MoBr4*": "Mo to 4 Mo; Br to 1 Mo (×2); Br to 2 Mo; Mo to a spectator's I", "MoBr3*": "Mo to 4 Mo; Br to 1 Mo; Br to 3 Mo; Mo to a spectator's I (×2)", "Br*": "Br to 3 Mo"}, "along_the_path": {"before": {"eV_against_the_top_on_the_structures_mesh": -0.12, "parting_Mo1–Br5_Å": 2.64, "bonded": "Mo to 3 Mo; Br to 1 Mo; Br to 3 Mo; Mo to a spectator's I"}, "top": {"eV_against_the_top_on_the_structures_mesh": 0.0, "parting_Mo1–Br5_Å": 3.12, "bonded": "Mo to 3 Mo; Br to 1 Mo; Br to 3 Mo; Mo to a spectator's I"}, "after": {"eV_against_the_top_on_the_structures_mesh": -0.07, "parting_Mo1–Br5_Å": 3.71, "bonded": "Mo to 2 Mo; Br to 1 Mo; Br to 3 Mo; Mo to a spectator's I"}}, "at_the_top": {"bonds_to_the_slab_Å": {"Mo1–Mo(s)": [2.54, 3.16, 3.19], "Br2–Mo(s)": [2.63], "Br5–Mo(s)": [2.56, 2.64, 2.75]}, "own_bonds_Å": {"Mo1–Br2": 2.47, "Mo1–Br3": 2.59, "Mo1–Br4": 2.53, "Mo1–Br5": 3.12}, "bader_charge_e": -0.97, "bader_charges_e": {"Mo1": 0.9, "Br2": -0.45, "Br3": -0.49, "Br4": -0.47, "Br5": -0.46}, "work_function_eV": {"the_layer_alone": 4.17, "with_it": 4.98}, "wavenumbers_cm-1": "53i 51 61 73 80 85 100 117 128 137 144 181 183 203 256", "to_the_nearest_spectators_Å": ["Mo1–I(l) 2.77", "Br2–I(l) 3.29", "Br2–I(l) 3.40"], "structure_Å": "Mo1 0.00 0.00 2.40; Br2 2.33 0.76 2.69; Br3 -0.44 -1.68 4.32; Br4 -0.49 1.87 4.04; Br5 1.49 -2.71 1.99; Mo(s) 2.06 0.61 0.08; Mo(s) 0.23 -1.96 -0.10; Mo(s) -0.62 0.55 0.00; Mo(s) 3.08 -2.03 0.00; Mo(s) 1.25 -4.57 -0.02; I(l) -2.77 -0.19 2.37; I(l) 5.12 2.45 2.27; I(l) 4.82 -1.51 2.27"}}, "notes": ["The clean face's top is no saddle."], "doubts": ["Some of these results are doubtful; see the notes after them."], "notes_on_the_results": {"doubts": ["In rev-vdW-DF2 4 of 6 starts of MoBr4* on the clean face didn't stay as they were. The lowest of those became Mo* + 4 Br*, 1.16 eV below the given state, which may be short-lived.", "On PET-MAD 110 of 112 starts of MoBr4* on the clean face broke up, so it may split as it lands. Its state is only the lowest that stayed whole.", "In rev-vdW-DF2 the minimum just after the top is shallow, and lies about 1.93 eV above the products' own states. The way on from there wasn't followed, so the barrier may be too low."]}, "run_times": ["a search for a fragment's layers with the learned potential PET-MAD (74 atoms): 528 s on 16 vCPUs (AMD EPYC).", "anneals by molecular dynamics, and relaxations with a learned potential, and not DFT (70 atoms): 91 s on one shared H100.", "relaxations with a learned potential, and not DFT (70 atoms): 1 s on one shared H100.", "rev-vdW-DF2 relaxation of a slab in our DFT code, 5 runs (70 atoms): 46 to 75 s each on 16 vCPUs (AMD EPYC).", "rev-vdW-DF2 single point on a slab in our DFT code, with a search for lower electronic states, 4 runs (70 to 75 atoms): 30 to 482 s each on 16 vCPUs (AMD EPYC).", "a search for a fragment's poses with the learned potential PET-MAD (69 atoms): 486 s on 16 vCPUs (AMD EPYC).", "a search for a step's saddles with the learned potential PET-MAD, 2 runs (69 to 75 atoms): 613 to 1,443 s each on 16 vCPUs (AMD EPYC).", "a search for a fragment's poses among spectators with the learned potential PET-MAD (75 atoms): 516 s on 16 vCPUs (AMD EPYC).", "rev-vdW-DF2 search for a saddle and its ends in our DFT code, with the learned potential PET-MAD choosing the steps (75 atoms): 3,164 s on 16 vCPUs (AMD EPYC).", "r²SCAN+rVV10 single point on a slab in our DFT code, with a search for lower electronic states, 2 runs (70 to 75 atoms): 186 to 316 s each on 16 vCPUs (AMD EPYC).", "optB88-vdW single point on a slab in our DFT code, with a search for lower electronic states, 2 runs (70 to 75 atoms): 73 to 159 s each on 16 vCPUs (AMD EPYC, Intel Xeon).", "RPBE single point on a slab in our DFT code, with a search for lower electronic states, 2 runs (70 to 75 atoms): 58 to 81 s each on 16 vCPUs (AMD EPYC, Intel Xeon).", "rev-vdW-DF2 force constants of an adsorbate by finite differences in our DFT code (75 atoms): 461 s on 16 vCPUs (AMD EPYC)."]}